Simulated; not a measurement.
{"formula": "Li4SnVO6", "space_group": "C2", "property": "refractive index and optical absorption", "method": {"name": "r²SCAN+U by independent particles, moved to HSE06's gap, without excitons, local fields, phonons or spin–orbit coupling", "program": "dft", "known_error": "We have no test on magnets, and in our tests on 54 other crystals with direct gaps over 1.2 eV, it missed the refractive index measured below the gap by 3% on average."}, "notes": ["The onsets share the error of HSE06's gap. In our tests on seven magnetic oxides of Ti or V, HSE06's gap was 0.9 to 2.2 eV wider than the measured one.", "Coordinates of k are in the reciprocal axes of the conventional cell.", "The remaining notes are on the crystal's structure and ground state.", "r²SCAN+U can choose the wrong magnetic order, or give one to a crystal that really has none.", "A U can give moments to a compound with one d electron that really has none, as it does the metal SrVO₃, and VO₂, whose ions really pair."], "caution": "Some of these results are doubtful; see the notes after them.", "values": {"refractive_index_at_long_wavelengths": 1.95, "electronic_permittivity": 3.81, "refractive_index_at_589_nm": 2.01, "refractive_index_at_589_nm_by_polarisation": {"at 38° from c": 1.91, "along b": 2.02, "at 19° from a": 2.08}, "birefringence_at_long_wavelengths": 0.15, "birefringence_at_589_nm": 0.174, "abbe_number": 19, "onset_of_direct_absorption_at_1_per_μm_eV": 3.03, "onset_above_band_gap_eV": 0.11, "onset_of_direct_absorption_at_10_per_μm_eV": 3.14, "direct_absorption_at_589_nm_per_μm": 0, "efficiency_of_an_ideal_solar_cell_0.5_μm_thick_by_direct_absorption_percent": 3.0}, "structure": {"cell": {"a": 5.107, "b": 9.029, "c": 5.092, "beta": 108.53}, "sites": [["Li", "2a", 0, 0, 0], ["Li", "2a", 0, 0.3178, 0], ["Li", "2a", 0, 0.6686, 0], ["Li", "2b", 0, 0.1535, 0.5], ["Sn", "2b", 0, 0.4944, 0.5], ["V", "2b", 0, 0.8221, 0.5], ["O", "4c", 0.2246, 0.6654, 0.735], ["O", "4c", 0.2307, 0.8322, 0.2761], ["O", "4c", 0.2451, 0.9792, 0.7352]], "relaxed_in": "r²SCAN+U (U = 1 eV on V)", "starting_structure": "a calculated one from the Open Quantum Materials Database"}, "ground_state": {"method": "r²SCAN+U", "program": "dft", "energy_above_hull_meV_per_atom": 59, "magnetic_order": "ferromagnetic", "kind_of_order_is_decided_in_this_method": false}, "notes_on_the_results": {"notes": ["Every transition is moved up by 1.66 eV, which makes the least direct gap 3.03 eV, as in HSE06. The band gap in HSE06 is 2.92 eV, and without phonons nothing is absorbed between the two.", "The transition across r²SCAN+U's least direct gap, at a point near k = (0, 0.58, 0.5), is weak: its Kane energy 2|p|²/m is 0.05 eV, as a mean over polarisations. No transition at that point up to 3.0 eV higher has a mean Kane energy of 1 eV.", "Some polarisation reaches 1 per μm at 3.03 eV, but from 3.54 to 4.47 eV none does, and only at 4.58 eV do they all. The first polarisation lies along b and the last at 49° from c, 90° apart. In between, the strongest absorption falls back to 0.00 per μm, at 3.71 eV.", "Up to 10 eV, the mean ε₂, smoothed by 0.1 eV, has peaks of 0.94 at 3.2 eV, 2.7 at 5.6 eV and 6.1 at 8.0 eV.", "Sunlight (AM1.5G) offers 2.3 mA/cm² above the band gap of 2.92 eV, of which a film 500 nm thick on a mirror, with no reflection at its front, absorbs 1.3 by direct transitions. With only the radiative loss of a perfect absorber with that gap, a film's efficiency would be 3.0%. That is as uncertain as the absorption near the edge.", "The shift exceeds the gap that it corrects, so the strength of the absorption near the edge is uncertain. Where that absorption is strong, the index is uncertain too, even at long wavelengths. In a magnet one shift for all transitions is crude, and those within an ion's own shell, which colour many such crystals, are missing.", "A weaker band lies below the main absorption, and the onset at 1 per μm may be either's.", "The remaining notes are on the crystal's structure and ground state.", "The magnetic order is undecided, since the lowest states are too close to rank with confidence.", "The gap depends on the order: in r²SCAN+U and on the same k-points, another state, with opposed spins and no net moment, has a gap that is 0.13 eV wider."]}, "run_times": {"this_property": ["HSE06 single point with band energies (12 atoms, 4×4×4 k-mesh, bands at 2 k-points, spin-polarised): 44 s on 16 vCPUs (Intel Xeon).", "r²SCAN+U single point with independent-particle optics (12 atoms, 384 k-points, 72 bands, k·p interpolation between the k-points, spin-polarised): 58 s on 16 vCPUs (Intel Xeon).", "r²SCAN+U single point with independent-particle optics (12 atoms, 384 k-points, 1 k-point for the optics, 20 empty bands, spin-polarised): 54 s on 16 vCPUs (Intel Xeon).", "Together these used 42 vCPU-minutes."]}}